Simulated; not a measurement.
{"formula": "ScNiIrGa", "space_group": "I-4m2", "property": "optical response and colour of a metal", "method": {"name": "r²SCAN", "program": "dft", "known_error": "In our tests on 21 metals, its reflectance near 633 nm missed the measured one by 4 percentage points in the median, but by 19 to 28 in copper, TiN and AuAl₂, and in an earlier test by 38 in VN."}, "notes": ["The spectrum is that of independent particles, without local fields or spin–orbit coupling. The free electrons' damping isn't calculated, but taken as 0.1 eV. The transitions between bands are smeared by 0.1 eV, and their lifetimes, which would smooth peaks and dips, are left out.", "A reflectance is a flat surface's at normal incidence, and the colour is that of its mirror reflection in daylight. They and ε are means over polarisations. The film is free-standing and has that mean ε, and the sunlight is AM1.5G. The sphere is far smaller than the wavelength, and a value for a range is a mean over photon energy.", "The lowest plasmon is taken as the first energy at which ε₁ rises through zero with an ε₂ under 2, or under 5 if that zero is sharp. The strongest peak of energy loss can lie far higher. Over 8 eV ε₁ often grazes zero, so the plasmon can be many eV wide, and another zero could have counted. Its energy hasn't been tested against measurement."], "values": {"unscreened_plasma_energy_of_free_electrons_eV": 4.97, "least_unscreened_plasma_energy_over_polarisations_eV": 2.59, "polarisation_of_plasmon_and_onset": "along c", "lowest_plasmon_eV": 14.87, "interband_onset_eV": null, "reflectance_percent": {"450 nm": 44, "550 nm": 48, "633 nm": 53, "650 nm": 55}, "permittivity_at_633_nm": {"ε1": -0.29, "ε2": 16}, "interband_ε2": {"0.5 eV": 30, "0.75 eV": 27, "1 eV": 34, "1.25 eV": 28, "1.5 eV": 22, "2 eV": 16, "3 eV": 14, "5 eV": 12}, "plasmonic_quality_−ε1/ε2_at_633_nm": 0.02, "colour_CIELAB": {"L*": 75, "a*": 4, "b*": 4, "C*": 6}, "sunlight_absorbed_by_an_opaque_piece_percent": 42, "daylight_through_a_10_nm_film_percent": 30, "width_of_hyperbolic_range_eV": 0.0, "absorption_of_a_small_sphere_in_water_um2_per_um3": {"400 to 700 nm": 17, "700 to 1350 nm": 4.2}, "mean_interband_ε2_from_800_to_2500_nm": 28}, "structure": {"cell": {"a": 4.106, "c": 6.836}, "sites": [["Sc", "2a", 0, 0, 0], ["Ni", "2c", 0, 0.5, 0.25], ["Ir", "2d", 0, 0.5, 0.75], ["Ga", "2b", 0, 0, 0.5]], "relaxed_in": "r²SCAN", "starting_structure": "a calculated one from the Alexandria database"}, "ground_state": {"method": "r²SCAN", "program": "dft", "energy_above_hull_meV_per_atom": 64, "magnetic_order": "none"}, "notes_on_the_results": {"notes": ["The free electrons' plasma energy is 4.97 eV (2.6 across c and 7.8 along c). The plasmon is given for light polarised along c, where the crystal conducts best. That polarisation's ε₁ first rises through zero at 2.26 eV, but with an ε₂ of 9.2 that is too damped to count as a plasmon. The lowest zero that is sharp, or has little loss, is the plasmon at 14.87 eV.", "Up to 8 eV, the mean ε₂ of the transitions between bands has local peaks of 34 at 1.0 eV and 14 at 4.5 eV. For light polarised along c, the ε₂ of the transitions between bands is already over 1 at 0.3 eV, the lowest energy that is looked at, so no onset is given. A clear window, in which it stays under 1 just above the plasmon, is looked for only where the plasmon lies under 5 eV.", "At 633 nm, by axis, ε is 1.8 + 21i across c and −4.6 + 7.7i along c.", "Between 0.5 and 5 eV, a small sphere of it in water absorbs with its most prominent peak at 3.48 eV, where its cross-section for each volume is 30 μm² per μm³ and ε is 1.7 + 9.2i for the polarisation that absorbs most. By 5 eV that cross-section has risen further, to 41. The sphere's plasmon needs ε₁ near −3.5 and a small ε₂.", "From 0.38 eV to 2.14 eV, ε₁ is negative for one polarisation and positive for another, and that is the widest of several such stretches. But to count as hyperbolic it has to be larger in size than ε₂ in both, and no such range is 0.05 eV wide. Within that stretch it comes nearest at 0.84 eV, where ε is 22 + 34i across c and −65 + 30i along c."]}, "run_times": {"this_property": ["r²SCAN single point with independent-particle optics (4 atoms, 1,024 k-points, 65 bands, k·p interpolation between the k-points): 55 s on 4 vCPUs (AMD EPYC)."]}}